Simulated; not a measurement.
{"material": "amorphous SiO₂/largely crystalline HfO₂ with an oxide layer of B, at 3.6×10¹⁴ cations/cm²", "family": "thinner and thicker dipole layers between amorphous silica and largely crystalline hafnia", "design": {"dopant": "B", "codopant": null, "share": 50, "cations": 4}, "added_cations_1e14_per_cm2": {"B": 3.63}, "method": "Learned potentials made this structure. NEP89 quenched the two films, and PET-MAD relaxed them, and then, with every mass set to 25 u, melted the middle of the stack at 5000 K, held it at 3200 K for 4.5 ps, cooled it to 1400 K in 9 ps and then to 100 K, and relaxed it. r²SCAN at 500 eV (PAW, Γ point, dipole correction) then relaxed it for up to 12 steps, towards 0.12 eV/Å. Atoms tagged 0 stayed where the potentials put them, and those tagged 2 moved as one body. The undoped stacks' and crystalline oxides' values were calculated beforehand in the DFT code, with the same PAW files. A threshold shift is the vacuum step of a blank, which is the same stack with a layer of HfO₂, less this stack's. The blank's layer has as many cations as this one. What HSE06 adds to the blank is taken from a blank with eight. No cell was tested for whether bonds still join the silica to the hafnia.", "check_against_measurements": "At this dose the method failed its check. With La, Al and Y, mean shifts from the blank were 0.165 V off, where predicting no shift gives 0.166, though the three came out in the measured order. From the stack with no layer, which wasn't the check's zero, they were 0.05 V off. The measured values were interpolated or scaled from other doses, and the other elements and quantities are unchecked at this one. No measured shift was compared for B.", "limits": "There is no silicon channel, gate metal or fixed charge, and the layer was put at the interface by hand. The potentials have no explicit long-range electrostatics. PET-MAD's energies favour large dipoles more than r²SCAN's do, so it probably exaggerates differences between layers. The slab's free faces can set its gap. The melt's height is fixed by an assumed volume for each oxide, which the added thickness mostly repeats.", "note": "This is one small glass. Its step scatters from glass to glass by 0.6 to 1.2 V, depending on the layer, so only the mean of many is a prediction. A state's shares are as the DFT code divides it among the atoms, and another division would give other shares.", "zero_of_the_shifts": "The blank only adds HfO₂ to HfO₂, which should shift nothing, yet its vacuum step lies 0.21 ± 0.05 V from that of the stack with no layer, for an unknown cause. So the zero of these shifts is unsure by about that much, and those from the blank were mostly more negative than the measured ones. This layer's mean shift is negative from the blank and positive from the stack with no layer, so the calculation doesn't show which way it moves a threshold.", "threshold_shift_of_all_cells_V": {"mean": -0.098, "standard_error": 0.08, "cells": 127, "mean_from_the_stack_with_no_layer": 0.111}, "r2SCAN": {"vacuum_step_hafnia_less_silica_eV": -0.769, "slab_gap_eV": 4.302, "highest_filled_state_shares": {"O": 0.94, "Si": 0.0, "Hf": 0.04, "B": 0.01}, "lowest_empty_state_shares": {"O": 0.39, "Si": 0.0, "Hf": 0.61, "B": 0.0}, "threshold_shift_V": -0.038, "largest_force_left_eV_per_angstrom": 0.08, "dopants": {"B": {"effective_coordination_number": 2.87, "oxygen_bond_angstrom": 1.36, "share_of_its_oxygens_on_Si": 0.5, "share_of_its_oxygens_on_Hf": 0.5}}, "Si_O_Si_bridges": 43, "oxygens_on_one_Si": 10, "O_O_bonds": 0}, "HSE06_on_that_structure": {"vacuum_step_hafnia_less_silica_eV": -0.91, "slab_gap_eV": 5.375}, "structure_from_the_learned_potentials": {"cell_angstrom": [10.5, 10.5, 28.0], "elements": "O Si Si O O Si Si O O Si O O Si O O O O O Si O O O O O O O O O Si O O Si O O O Si Si O O O Si O O O Si O O Si O O Si Si Si O Si O O O O Si O O Si Si Si O Si Si O O O O Hf Hf O Hf Hf O O O Hf Hf O O O O O O O O O O Hf O O O Hf Hf Hf O O O O O O Hf O Hf O O O O O O O O O Hf Hf Hf O O O Hf O O O Hf O O Hf Hf Hf O O Hf O O Hf O O Hf O Hf O B O B B O B O O O", "tags": "1000101111101001001100001010101011101111000010000101110001101010001001101211121122121222121222211212211122211212112222212111111212112122221111221111111111", "positions_angstrom": [[0.017, 0.312, 9.943], [2.773, 7.508, 6.299], [5.548, 6.995, 7.103], [3.584, 1.217, 8.044], [2.674, 0.74, 10.39], [3.217, 6.475, 8.81], [9.908, 5.25, 10.809], [10.158, 2.182, 18.266], [4.922, 9.975, 9.859], [6.323, 9.799, 10.726], [8.163, 2.45, 9.58], [2.497, 7.604, 7.899], [1.18, 0.784, 10.987], [8.548, 8.969, 6.141], [0.393, 4.509, 6.878], [9.289, 8.918, 12.11], [6.854, 7.806, 7.615], [10.115, 5.268, 9.241], [4.049, 0.837, 9.551], [2.391, 0.526, 15.107], [9.142, 8.653, 8.712], [6.147, 5.694, 6.342], [2.276, 0.732, 5.912], [8.913, 0.657, 7.678], [1.015, 4.721, 11.281], [10.33, 0.14, 5.534], [0.899, 2.313, 11.421], [8.212, 4.478, 7.585], [8.17, 7.756, 11.884], [4.796, 1.503, 5.762], [9.092, 4.001, 11.41], [2.027, 4.667, 6.832], [2.855, 6.604, 10.39], [6.098, 10.466, 12.181], [5.0, 2.068, 10.022], [0.05, 9.358, 9.132], [5.211, 3.658, 9.799], [1.083, 10.212, 12.209], [6.941, 8.296, 10.944], [1.011, 7.558, 12.762], [6.69, 4.342, 7.042], [7.545, 0.778, 5.418], [4.416, 7.71, 6.147], [2.776, 3.269, 6.422], [6.442, 1.243, 13.148], [5.593, 3.934, 8.184], [2.401, 5.958, 5.864], [9.656, 5.201, 7.693], [9.346, 6.672, 7.082], [7.509, 2.127, 12.252], [8.824, 0.057, 6.146], [2.807, 5.266, 11.308], [0.396, 8.768, 11.875], [0.691, 8.403, 10.288], [1.202, 10.078, 6.239], [2.55, 5.073, 8.32], [4.798, 6.534, 8.464], [9.114, 6.56, 11.241], [3.865, 4.305, 10.498], [6.364, 1.635, 6.175], [6.503, 4.083, 10.695], [6.475, 1.238, 7.757], [7.779, 3.115, 11.022], [3.366, 1.736, 6.529], [7.773, 1.135, 8.74], [0.888, 9.844, 7.83], [1.018, 10.267, 15.36], [8.456, 7.984, 7.407], [6.737, 3.186, 5.93], [2.938, 5.298, 12.867], [7.464, 0.038, 9.86], [1.851, 8.677, 5.646], [4.484, 3.47, 18.365], [4.623, 2.194, 22.156], [8.231, 4.446, 16.765], [8.345, 3.375, 18.424], [1.34, 8.604, 18.461], [2.872, 1.046, 22.58], [0.705, 3.635, 13.424], [9.052, 6.523, 14.843], [2.87, 10.112, 21.053], [6.375, 10.11, 21.051], [4.673, 1.524, 15.557], [4.623, 3.447, 20.574], [6.045, 7.304, 18.216], [6.375, 8.737, 22.521], [9.873, 8.736, 22.532], [8.134, 8.699, 20.57], [4.744, 9.705, 16.768], [2.871, 6.298, 22.582], [6.36, 9.796, 18.982], [4.623, 0.723, 20.766], [9.87, 4.856, 21.057], [8.122, 5.975, 20.762], [6.374, 1.045, 22.579], [2.986, 10.088, 18.879], [7.887, 8.511, 18.457], [4.622, 7.445, 22.153], [1.993, 4.568, 14.58], [1.115, 8.699, 20.57], [8.125, 3.449, 20.573], [9.75, 9.683, 18.85], [8.353, 6.77, 17.654], [7.808, 1.69, 17.421], [1.122, 0.726, 20.764], [2.869, 4.858, 21.06], [4.621, 5.972, 20.767], [1.16, 3.648, 18.345], [2.632, 2.406, 17.74], [6.374, 3.487, 22.528], [5.101, 1.627, 17.906], [8.125, 0.726, 20.761], [7.948, 9.694, 16.836], [4.865, 4.639, 16.866], [1.122, 3.448, 20.577], [2.868, 8.738, 22.521], [6.372, 6.297, 22.58], [8.125, 2.193, 22.155], [6.372, 4.859, 21.056], [6.546, 5.693, 17.063], [4.624, 8.697, 20.57], [6.701, 6.43, 15.255], [2.964, 7.528, 18.323], [6.321, 0.579, 16.508], [0.863, 8.801, 14.741], [1.199, 10.125, 17.051], [9.914, 4.701, 18.879], [8.124, 7.445, 22.152], [0.894, 4.415, 16.449], [9.868, 3.485, 22.531], [9.515, 0.526, 17.261], [3.276, 0.697, 16.953], [1.119, 7.446, 22.154], [2.833, 4.607, 18.993], [9.869, 6.293, 22.582], [9.873, 10.107, 21.055], [9.872, 1.042, 22.582], [1.12, 5.973, 20.766], [4.58, 8.628, 18.479], [6.477, 4.336, 18.877], [3.41, 3.256, 14.646], [9.864, 5.921, 16.547], [2.872, 3.488, 22.532], [1.122, 2.192, 22.159], [5.116, 2.2, 13.332], [0.812, 3.449, 12.119], [7.47, 7.241, 13.215], [1.062, 7.589, 14.148], [7.754, 6.731, 14.463], [10.142, 0.598, 15.377], [4.384, 2.329, 14.493], [6.963, 0.78, 14.596], [1.287, 6.473, 14.872], [0.332, 7.342, 17.448]]}, "structure_after_r2SCAN": {"cell_angstrom": [10.5, 10.5, 28.0], "elements": "O Si Si O O Si Si O O Si O O Si O O O O O Si O O O O O O O O O Si O O Si O O O Si Si O O O Si O O O Si O O Si O O Si Si Si O Si O O O O Si O O Si Si Si O Si Si O O O O Hf Hf O Hf Hf O O O Hf Hf O O O O O O O O O O Hf O O O Hf Hf Hf O O O O O O Hf O Hf O O O O O O O O O Hf Hf Hf O O O Hf O O O Hf O O Hf Hf Hf O O Hf O O Hf O O Hf O Hf O B O B B O B O O O", "tags": "1000101111101001001100001010101011101111000010000101110001101010001001101211121122121222121222211212211122211212112222212111111212112122221111221111111111", "positions_angstrom": [[0.032, 0.305, 9.946], [2.773, 7.508, 6.299], [5.548, 6.995, 7.103], [3.584, 1.217, 8.044], [2.704, 0.717, 10.386], [3.217, 6.475, 8.81], [9.958, 5.237, 10.81], [10.413, 2.094, 18.136], [4.944, 9.953, 9.818], [6.346, 9.754, 10.683], [8.199, 2.457, 9.54], [2.497, 7.604, 7.899], [1.211, 0.764, 10.98], [8.548, 8.969, 6.141], [0.393, 4.509, 6.878], [9.327, 8.919, 12.033], [6.854, 7.806, 7.615], [10.115, 5.268, 9.241], [4.072, 0.823, 9.542], [2.669, 0.369, 14.956], [9.142, 8.653, 8.712], [6.147, 5.694, 6.342], [2.276, 0.732, 5.912], [8.913, 0.657, 7.678], [1.068, 4.707, 11.277], [10.33, 0.14, 5.534], [0.933, 2.298, 11.398], [8.212, 4.478, 7.585], [8.21, 7.752, 11.828], [4.796, 1.503, 5.762], [9.142, 3.986, 11.4], [2.027, 4.667, 6.832], [2.871, 6.6, 10.388], [6.158, 10.399, 12.146], [5.026, 2.049, 10.016], [0.05, 9.358, 9.132], [5.242, 3.639, 9.799], [1.129, 10.172, 12.186], [6.979, 8.254, 10.867], [1.029, 7.492, 12.681], [6.69, 4.342, 7.042], [7.545, 0.778, 5.418], [4.416, 7.71, 6.147], [2.776, 3.269, 6.422], [6.587, 1.168, 13.082], [5.593, 3.934, 8.184], [2.401, 5.958, 5.864], [9.656, 5.201, 7.693], [9.346, 6.672, 7.082], [7.638, 2.044, 12.171], [8.824, 0.057, 6.146], [2.848, 5.256, 11.289], [0.432, 8.736, 11.83], [0.732, 8.39, 10.243], [1.202, 10.078, 6.239], [2.55, 5.073, 8.32], [4.798, 6.534, 8.464], [9.156, 6.546, 11.221], [3.893, 4.301, 10.459], [6.364, 1.635, 6.175], [6.54, 4.051, 10.694], [6.475, 1.238, 7.757], [7.836, 3.102, 10.995], [3.366, 1.736, 6.529], [7.773, 1.135, 8.74], [0.888, 9.844, 7.83], [1.26, 10.195, 15.222], [8.456, 7.984, 7.407], [6.737, 3.186, 5.93], [3.056, 5.283, 12.835], [7.48, 0.03, 9.844], [1.851, 8.677, 5.646], [4.733, 3.353, 18.233], [4.896, 2.089, 22.007], [8.478, 4.363, 16.622], [8.615, 3.292, 18.279], [1.594, 8.508, 18.317], [3.145, 0.941, 22.431], [0.832, 3.597, 13.417], [9.183, 6.501, 14.726], [3.143, 10.007, 20.904], [6.648, 10.005, 20.902], [4.894, 1.474, 15.487], [4.896, 3.342, 20.426], [6.299, 7.194, 18.126], [6.648, 8.632, 22.372], [10.146, 8.631, 22.384], [8.407, 8.594, 20.421], [5.004, 9.603, 16.63], [3.144, 6.193, 22.433], [6.631, 9.707, 18.816], [4.896, 0.618, 20.616], [10.143, 4.752, 20.908], [8.395, 5.87, 20.613], [6.647, 0.94, 22.43], [3.246, 9.981, 18.736], [8.162, 8.424, 18.315], [4.895, 7.34, 22.004], [2.183, 4.494, 14.541], [1.388, 8.594, 20.421], [8.398, 3.344, 20.424], [10.008, 9.619, 18.713], [8.577, 6.673, 17.514], [8.066, 1.614, 17.279], [1.395, 0.621, 20.615], [3.142, 4.753, 20.911], [4.894, 5.867, 20.618], [1.422, 3.552, 18.227], [2.875, 2.303, 17.602], [6.647, 3.382, 22.378], [5.341, 1.498, 17.819], [8.398, 0.621, 20.612], [8.224, 9.611, 16.696], [5.109, 4.502, 16.721], [1.394, 3.343, 20.428], [3.141, 8.633, 22.372], [6.646, 6.192, 22.431], [8.398, 2.088, 22.006], [6.646, 4.754, 20.908], [6.772, 5.585, 16.966], [4.897, 8.592, 20.421], [6.838, 6.368, 15.181], [3.211, 7.446, 18.101], [6.564, 0.482, 16.425], [1.014, 8.72, 14.663], [1.436, 10.042, 16.912], [10.174, 4.614, 18.737], [8.397, 7.34, 22.004], [1.115, 4.345, 16.355], [10.141, 3.38, 22.382], [9.772, 0.453, 17.122], [3.521, 0.588, 16.832], [1.392, 7.341, 22.005], [3.1, 4.51, 18.846], [10.142, 6.188, 22.433], [10.146, 10.002, 20.906], [10.145, 0.937, 22.433], [1.393, 5.868, 20.617], [4.838, 8.515, 18.332], [6.736, 4.226, 18.735], [3.535, 3.125, 14.543], [10.077, 5.857, 16.396], [3.145, 3.382, 22.383], [1.395, 2.087, 22.01], [5.289, 2.152, 13.258], [0.889, 3.421, 12.115], [7.534, 7.271, 13.176], [1.134, 7.506, 14.064], [7.874, 6.706, 14.388], [10.42, 0.582, 15.246], [4.558, 2.248, 14.416], [7.171, 0.702, 14.497], [1.338, 6.377, 14.78], [0.52, 7.266, 17.364]]}, "run_times": ["melt and quench of 2 cells with the learned potential PET-MAD, 64 runs (154 atoms): 2,157 to 5,452 s each on 4 vCPUs (AMD EPYC, Intel Xeon).", "r²SCAN relaxation, 128 runs (154 atoms): 102 to 802 s each on 16 vCPUs (AMD EPYC, Intel Xeon).", "HSE06 single point, 4 runs (154 atoms): 323 to 417 s each on 16 vCPUs (AMD EPYC)."]}